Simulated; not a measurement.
{"formula": "BaYCuTe2Se", "space_group": "Cmcm", "property": "point defect", "of": {"defect": "K on Ba's site"}, "method": {"name": "r²SCAN+rVV10 supercell at one k-point, searched from several starting structures in PBEsol, corrected for its size, and set against HSE06's band edges", "program": "VASP 6.6.1, with our DFT code for the band edges and the permittivity, and pydefect 0.10.1 for the correction", "known_error": "Twenty-four acceptors' levels were 0.26 eV from measured ones on average, and mostly too deep; formation energies were 0.5 eV off for Schottky and Frenkel pairs, nearly all in halides, and a like calculation of neutral oxygen vacancies was 0.8 eV off."}, "notes": ["Charges from +1 to −1 were calculated, in a supercell of 48 atoms whose images lie 9.8 Å apart. There, at one mean-value k-point, away from Γ, VASP relaxed eight defect structures with PBEsol, and then, with r²SCAN+rVV10, the best at each charge that the defect held. A relaxation stops, often at its first step in the second functional, once it is predicted to gain under 4 meV more in the first or 8 meV in the second, and that gain is counted. One that runs out of steps may have up to 50 meV left. The size correction (after Kumagai and Oba) uses a static permittivity of 13.5 to 15.3 by axis.", "Only the nearest neighbours are listed, so longer bonds may be left out.", "The remaining notes are on the crystal's structure and ground state.", "r²SCAN+rVV10 puts Cu's and Ag's filled d levels too high, so such a compound's gap is typically 0.6 to 1.1 eV too narrow, and can close.", "With spin–orbit coupling a gap in r²SCAN+rVV10 is usually too narrow, so it needn't be nearer the real one than the gap without."], "structure": {"cell": {"a": 4.327, "b": 14.663, "c": 10.849}, "sites": [["Ba", "4c", 0, 0.2693, 0.25], ["Y", "4a", 0, 0, 0], ["Cu", "4c", 0, 0.5293, 0.25], ["Te", "8f", 0, 0.3595, 0.5609], ["Se", "4c", 0, 0.9383, 0.25]], "relaxed_in": "r²SCAN+rVV10", "starting_structure": "a calculated one from the Open Quantum Materials Database"}, "values": {"host_band_gap_eV": 1.27, "stable_charges": [0, -1], "transition_levels": [{"charges": "0/-1", "above_valence_band_eV": 0.03, "below_conduction_band_eV": 1.24, "kind": "shallow acceptor"}], "formation_energy_with_fermi_level_at_valence_band_top_eV": {"0": 0.67, "-1": 0.7}, "formation_energy_with_fermi_level_in_mid_gap_eV": 0.06, "growth_for_these_energies": {"favours_the_defect": "most", "chemical_potentials_from_elements_at_0_K_eV": {"K": -2.23, "Ba": -4.25}, "in_equilibrium_with": ["solid BaYCuTe₃ from the Materials Project", "solid Cu₅Te₄ from our own calculations", "solid BaY₂Se₄ from the Materials Project", "solid KYSe₂ (structure by analogy)", "solid KBa₆Cu₃Te₁₄ (structure by analogy)"]}}, "ground_state": {"method": "r²SCAN+rVV10", "program": "our DFT code", "energy_above_hull_meV_per_atom": 0, "magnetic_order": "none"}, "notes_on_the_results": {"notes": ["Aligned by the mean electrostatic potential, HSE06's valence-band top lies 0.40 eV below r²SCAN+rVV10's, and its conduction-band bottom 0.06 eV above r²SCAN+rVV10's, whose gap is 0.80 eV with the supercell's settings. These values leave out spin–orbit coupling, which narrows the ground state's gap by 0.14 eV. Unless it is said below, a deep level stays put while those edges move, so its depth changes by that edge's shift.", "The level (0/−1) is shallow: no deeper state of its hole was found by a search that began in PBEsol, and a hydrogen-like model with a calculated band mass of 0.46 free-electron masses binds it by roughly 0.03 eV.", "At a charge of −1, it has 2 Se at 3.31 Å, 6 Te at 3.51 to 3.62 Å and 1 Cu at 3.86 Å, where Ba had 2 Se at 3.29 Å, 6 Te at 3.53 to 3.62 Å and 1 Cu at 3.81 Å.", "With the Fermi level less than 0.57 eV below the conduction-band bottom its energy is below zero, so it would form until it had pushed the Fermi level back."]}, "run_times": {"this_property": ["Our DFT code, r²SCAN single point, 2 runs (12 atoms): 13 s (48 k-points) and 18 s (120 k-points) on 4 vCPUs (AMD EPYC).", "Our DFT code, r²SCAN single point with band energies (12 atoms, 80 k-points, bands at 71 k-points): 13 s on 16 vCPUs (AMD EPYC).", "Our DFT code, r²SCAN single point with band energies (12 atoms, 80 k-points, bands at 15 k-points): 19 s on 4 vCPUs (AMD EPYC).", "Our DFT code, HSE06 single point with band energies (12 atoms, 60 k-points, bands at 2 k-points): 3.5 min on 16 vCPUs (Intel Xeon).", "Our DFT code, HSE06 single point (12 atoms, 60 k-points): 2.0 min on 16 vCPUs (Intel Xeon).", "Our DFT code, r²SCAN single point with band energies (12 atoms, 81 k-points, bands at 4 k-points): 17 s on 4 vCPUs (Intel Xeon).", "Our DFT code, r²SCAN DFPT Γ-point phonons, permittivity and Born charges with their ground state (12 atoms, 80 k-points, 240-point k-mesh for the density and further k-points of its own for the field's response): 2.9 min on 16 vCPUs (Intel Xeon).", "pydefect, finite-size charge corrections, 7 runs: 2 to 3 s each on 4 vCPUs (AMD EPYC), summing to 15 s.", "Its runs, timed or not, include those on the perfect crystal, and any on an element, but not those behind its hull of competing phases."]}}